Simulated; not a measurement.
{"formula": "KNaMgTe2", "space_group": "I-4m2", "property": "spin–orbit splittings at the band edges", "method": {"name": "r²SCAN with spin–orbit coupling", "program": "dft", "known_error": "In our tests on 11 semiconductors with no atom heavier than tellurium, r²SCAN's split-off energies were typically 5% under the measured ones (in Carrier and Wei, arXiv:cond-mat/0403409), while its gaps are usually too narrow, and its spin splittings have had only one test against measurement (Sakano et al., arXiv:1205.3005)."}, "notes": ["The bands, and so the gap, were made self-consistent with spin–orbit coupling, with no atom moved.", "Coordinates of k are in the reciprocal axes of the conventional cell.", "The remaining notes are on the crystal's structure and ground state.", "The gap in r²SCAN+rVV10 is typically 20 to 30% too narrow, by our tests.", "With spin–orbit coupling a gap in r²SCAN+rVV10 is usually too narrow, so it needn't be nearer the real one than the gap without."], "values": {"r²SCAN_gap_without_the_coupling_eV": 2.37, "r²SCAN_gap_with_the_coupling_eV": 2.25, "valence_top_at": "near k = (0.14, 0.14, 0)", "conduction_bottom_at": "Γ", "valence_spin_splitting_meV": 120, "conduction_spin_splitting_meV": 0, "conduction_spin_splitting_coefficient_α_eV_Å": 0.08}, "structure": {"cell": {"a": 4.686, "c": 15.121}, "sites": [["K", "2a", 0, 0, 0], ["Na", "2c", 0, 0.5, 0.25], ["Mg", "2d", 0, 0.5, 0.75], ["Te", "4e", 0, 0, 0.364]], "relaxed_in": "r²SCAN+rVV10", "starting_structure": "a calculated one from the Alexandria database"}, "ground_state": {"method": "r²SCAN+rVV10", "program": "dft", "energy_above_hull_meV_per_atom": 65, "magnetic_order": "none"}, "notes_on_the_results": {"notes": ["Without the coupling, neither edge is a threefold level that lies clear of the other bands, so no split-off energy is given.", "Spins at the valence edge: the band's two branches lie 122 meV apart. The edge is a valley away from the k-points at which time reversal makes them meet, so it has no linear coefficient. Of such points the band comes nearest to the edge at Γ, 96 meV lower, near which its branches part by 2αk, with α of 0.36 eV Å across [0 0 1] and next to nothing along it.", "Spins at the conduction edge: the band's two branches lie within 1 meV of each other. Near Γ they part by 2αk, with a linear coefficient α of 0.08 eV Å across [0 0 1] and next to nothing along it. The spins turn the opposite way to k as k goes round the point, in Dresselhaus's pattern. Their component along any one axis makes up at most 50% of their squared length, with each direction of k weighted by its splitting squared. Rashba's pattern makes up 0% of the spins' squared length, with the same weights."]}, "run_times": {"this_property": ["r²SCAN single point, 2 runs (5 atoms): 9 s (75 k-points) and 14 s (243 k-points) on 4 vCPUs (Intel Xeon).", "r²SCAN single point with band energies, 2 runs (5 atoms, 75 k-points): 9 s (bands at 10 k-points) and 17 s (bands at 55 k-points) on 4 vCPUs (Intel Xeon).", "r²SCAN+SOC single point with band energies (5 atoms, 75 k-points, with a search for the band edges over many further k-points): 13 s on 16 vCPUs (Intel Xeon).", "Together these used 6.7 vCPU-minutes."]}}